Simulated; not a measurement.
{"guest": "Al", "face": "W(100)", "about": "Al in place of W, from the face inwards. That bears on whether it gathers at the face of a growing film of W, or is buried in it.", "method": "Plane-wave PAW DFT in VASP 6.6.1, with its usual datasets at 450 eV. rev-vdW-DF2 made the structures, from the proposals of the learned potential PET-MAD. RPBE, BEEF-vdW and r²SCAN+rVV10 are single points on those, with all lengths scaled to each one's own lattice. The face is an ideal one, in a small cell with no other defect, and energies are electronic unless they say otherwise. The slab is W56, 9.4 Å thick with its lowest 16 atoms held, in a cell of 0.81 nm² by 23 Å. Its k-mesh is 3×3 for structures and 4×4 shifted for energies, which are extrapolated from a Gaussian smearing of 0.2 eV, and have a dipole correction. The slab's runs have no spin, and each state was tested for a magnet from one start in rev-vdW-DF2. Against rev-vdW-DF2's, lengths are +0.8% in RPBE, +0.5% in BEEF-vdW, -0.1% in r²SCAN+rVV10. The guest is counted from solid Al, and the atom that it replaces from solid W.", "search": "One W atom was replaced in each of 4 of its planes. At each site, PET-MAD relaxed 32 starts up to 1.5 Å off the site, and DFT the lowest one or two that stayed within 2.4 Å of it and left the other atoms on theirs. Any structure in which whole planes of the film had slid was set aside, even if lower, since these values are for the unfaulted film. The guest may be lower between the atoms, on top of the face, or where a neighbour has filled the site, none of which is sought here, and nor is any barrier.", "known_errors": ["Our check against measurements, mostly quoted ones, had only lone atoms in pure metals, with no halogen and only two on a lattice site. It added the interstitials' zero-point energies. For the deepest H's energy against the enthalpy of solution in the bulk, in 14 cases (H), rev-vdW-DF2 was off by a mean 0.11 eV (24% of their mean size), and by 21% in the changes between them, which met our mark. The first figure is 42% in RPBE, 52% in BEEF-vdW and 23% in r²SCAN+rVV10. For the face's state against the deepest, beside the enthalpy of segregation, in 15 cases (C, S, Si and H), rev-vdW-DF2 was off by a mean 0.29 eV (23% of their mean size), and by 56% in the changes between them, which missed our mark. The first figure is 25% in RPBE, 25% in BEEF-vdW and 30% in r²SCAN+rVV10. Those on a lattice site were off by 0.70 eV (50%) and 0.75 eV (79%), against measurements that we had marked beforehand as weak.", "In random samples, the differences between a case's states and tops moved by a mean 0.01 eV (1% of their mean size) and at most 0.10 eV, in 174 cases, with two more k-points each way in rev-vdW-DF2. Lone atoms' formation energies then moved by a mean 0.01 eV (1% of their mean size) and at most 0.14 eV, in 171 cases. The Bader charges' grid wasn't tested.", "Our DFT code, a second code with its own datasets, differed on the energies between states and tops by a mean 0.02 eV (1% of their mean size) and at most 0.14 eV, in 122 cases, and in r²SCAN+rVV10 by a mean 0.02 eV (1% of their mean size) and at most 0.15 eV, in 122 cases. It didn't repeat the formation energies.", "On lattice sites, a larger slab moved those differences in rev-vdW-DF2 by a mean 0.11 eV (13% of their mean size) and at most 0.53 eV, in 18 cases, and the formation energies by a mean 0.09 eV (5% of their mean size) and at most 0.59 eV, in 20 cases.", "Between the atoms, a larger slab moved those differences in rev-vdW-DF2 by a mean 0.08 eV (4% of their mean size) and at most 0.37 eV, in 9 cases, and the formation energies by a mean 0.05 eV (4% of their mean size) and at most 0.20 eV, in 9 cases.", "With three times the starts, on the same potential, 1 of 119 states and 1 of 15 tops were new or over 0.05 eV lower."], "sites": [{"site_under_the_outermost_atoms_Å": 0.0, "the_guest_lies": "in the site", "formation_energy_eV": {"rev-vdW-DF2": -1.51, "RPBE": -1.34, "BEEF-vdW": -1.38, "r²SCAN+rVV10": -1.39, "range": "0.17 eV, 12% of their mean size", "signs": "agree"}, "energy_over_that_at_4.6_Å_eV": {"rev-vdW-DF2": -2.0, "RPBE": -1.81, "BEEF-vdW": -1.86, "r²SCAN+rVV10": -1.85, "range": "0.19 eV, 10% of their mean size", "signs": "agree"}, "in_rev-vdW-DF2": {"move_off_the_site_Å": 0.28, "height_over_the_clean_face's_outermost_atoms_Å": 0.12, "nearest_neighbours_Å": {"W": [2.76, 2.76, 2.76, 2.76, 3.15, 3.16, 3.17, 3.17, 3.17]}, "bader_charge_e": 0.71, "largest_move_of_a_film_atom_Å": 0.27, "it_and_its_neighbours_Å": "Al 0.00 0.00 0.12; W -2.26 0.00 -1.46; W 0.00 -2.26 -1.46; W 2.26 0.00 -1.46; W 0.00 2.26 -1.46; W 0.00 0.00 -3.04; W 2.24 -2.23 -0.07; W -2.24 -2.23 -0.07; W 2.24 2.24 -0.07; W -2.24 2.24 -0.06"}}, {"site_under_the_outermost_atoms_Å": 1.5, "the_guest_lies": "in the site", "formation_energy_eV": {"rev-vdW-DF2": 0.41, "RPBE": 0.4, "BEEF-vdW": 0.39, "r²SCAN+rVV10": 0.4, "range": "0.02 eV, 5% of their mean size", "signs": "agree"}, "energy_over_that_at_4.6_Å_eV": {"rev-vdW-DF2": -0.08, "RPBE": -0.06, "BEEF-vdW": -0.09, "r²SCAN+rVV10": -0.06, "range": "0.03 eV, of values near zero", "signs": "agree"}, "in_rev-vdW-DF2": {"move_off_the_site_Å": 0.11, "height_over_the_clean_face's_outermost_atoms_Å": -1.54, "nearest_neighbours_Å": {"W": [2.58, 2.66, 2.74, 2.74, 2.76, 2.76, 2.85, 2.87, 3.01, 3.01, 3.07]}, "bader_charge_e": 1.52, "largest_move_of_a_film_atom_Å": 0.05, "it_and_its_neighbours_Å": "Al 0.00 0.00 -1.54; W 2.09 0.00 -0.02; W -2.16 0.00 -3.08; W 0.40 -2.24 -0.01; W 0.39 2.24 -0.01; W 0.15 2.27 -3.09; W 0.15 -2.28 -3.09; W 2.38 0.00 -3.11; W -2.41 0.00 0.03; W -2.03 2.22 -1.46; W -2.03 -2.22 -1.46; W 0.13 0.00 -4.61"}}, {"site_under_the_outermost_atoms_Å": 3.1, "the_guest_lies": "in the site", "formation_energy_eV": {"rev-vdW-DF2": 0.03, "RPBE": 0.0, "BEEF-vdW": 0.01, "r²SCAN+rVV10": -0.02, "range": "0.05 eV, of values near zero", "signs": "too near zero to tell"}, "energy_over_that_at_4.6_Å_eV": {"rev-vdW-DF2": -0.47, "RPBE": -0.46, "BEEF-vdW": -0.46, "r²SCAN+rVV10": -0.48, "range": "0.02 eV, 4% of their mean size", "signs": "agree"}, "in_rev-vdW-DF2": {"move_off_the_site_Å": 0.03, "height_over_the_clean_face's_outermost_atoms_Å": -3.09, "nearest_neighbours_Å": {"W": [2.73, 2.75, 2.75, 2.77, 2.78, 2.78, 2.78, 2.8, 3.01, 3.1, 3.11, 3.11, 3.19, 3.2]}, "bader_charge_e": 1.43, "largest_move_of_a_film_atom_Å": 0.1, "it_and_its_neighbours_Å": "Al 0.00 0.00 -3.09; W 2.23 0.00 -4.66; W -0.04 2.26 -4.66; W -0.04 -2.26 -4.66; W -2.25 0.00 -1.47; W -2.29 0.00 -4.66; W -0.07 2.26 -1.47; W -0.07 -2.26 -1.47; W 2.27 0.00 -1.46; W 0.17 0.00 -0.08; W -0.03 0.00 -6.19; W 2.18 2.22 -3.08; W 2.18 -2.22 -3.08; W -2.28 2.24 -3.08; W -2.28 -2.24 -3.08"}}, {"site_under_the_outermost_atoms_Å": 4.6, "the_guest_lies": "in the site", "formation_energy_eV": {"rev-vdW-DF2": 0.49, "RPBE": 0.46, "BEEF-vdW": 0.48, "r²SCAN+rVV10": 0.46, "range": "0.03 eV, 6% of their mean size", "signs": "agree"}, "in_rev-vdW-DF2": {"move_off_the_site_Å": 0.01, "height_over_the_clean_face's_outermost_atoms_Å": -4.65, "nearest_neighbours_Å": {"W": [2.75, 2.76, 2.77, 2.77, 2.77, 2.77, 2.77, 2.77, 3.11, 3.13, 3.13, 3.15, 3.15, 3.16]}, "bader_charge_e": 1.37, "largest_move_of_a_film_atom_Å": 0.06, "it_and_its_neighbours_Å": "Al 0.00 0.00 -4.65; W 2.25 0.00 -3.06; W -2.25 0.00 -6.25; W 0.03 2.27 -3.07; W 0.03 -2.27 -3.07; W 0.01 2.26 -6.25; W 0.01 -2.26 -6.25; W -2.28 0.00 -3.07; W 2.27 0.00 -6.25; W -0.03 0.00 -1.54; W -2.21 2.22 -4.65; W -2.21 -2.22 -4.65; W 2.23 2.22 -4.65; W 2.23 -2.23 -4.65; W 0.01 0.00 -7.81"}}], "run_times": ["rev-vdW-DF2 single points on a crystal at several volumes in VASP, 2 runs (1 atoms): 364 to 403 s each on 16 vCPUs (AMD EPYC).", "RPBE single points on a crystal at several volumes in VASP, 2 runs (1 atoms): 19 to 21 s each on 16 vCPUs (AMD EPYC).", "BEEF-vdW single points on a crystal at several volumes in VASP, 2 runs (1 atoms): 228 to 347 s each on 16 vCPUs (AMD EPYC, Intel Xeon).", "r²SCAN+rVV10 single points on a crystal at several volumes in VASP, 2 runs (1 atoms): 94 to 100 s each on 16 vCPUs (AMD EPYC).", "a search with the learned potential PET-MAD, 5 runs (56 atoms): 46 to 100 s each on 16 vCPUs (AMD EPYC).", "rev-vdW-DF2 relaxation of a slab in VASP, with the learned potential PET-MAD choosing the steps, 7 runs (56 atoms): 1,164 to 4,279 s each on 16 vCPUs (AMD EPYC, Intel Xeon).", "rev-vdW-DF2 single point on a slab in VASP, with Bader's charges by critic2, 5 runs (56 atoms): 590 to 852 s each on 16 vCPUs (AMD EPYC, Intel Xeon).", "RPBE, BEEF-vdW and r²SCAN+rVV10 single points on a slab in VASP, 5 runs (56 atoms): 2,352 to 5,602 s each on 16 vCPUs (AMD EPYC).", "rev-vdW-DF2 test for spin in VASP, 5 runs (56 atoms): 2,403 to 19,387 s each on 16 vCPUs (AMD EPYC, Intel Xeon)."]}